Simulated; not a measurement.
{"formula": "SrCa3F8", "space_group": "Pm-3m", "property": "band gap under pressure", "method": {"name": "r²SCAN, from cells of slightly less and more volume with the shape and atoms relaxed, at 0 K", "program": "dft", "known_error": "In our tests of r²SCAN on nine mostly stiff crystals without moments, the gap's dE/d ln V was on average 1.0 eV from the measured one and its dE/dP 7 meV per GPa, though a soft crystal's error per GPa can be many times that."}, "notes": ["The remaining notes are on the crystal's structure and ground state.", "The gap of a halide in r²SCAN is typically 25 to 35% too narrow, by our tests."], "values": {"gap_slope_with_pressure_meV_per_GPa": 63.7, "gap_slope_with_log_volume_eV": -5.42, "least_direct_gap_slope_with_log_volume_eV": -5.42, "hydrostatic_bulk_modulus_GPa": 85.1}, "structure": {"cell": {"a": 5.531}, "sites": [["Sr", "1a", 0, 0, 0], ["Ca", "3c", 0, 0.5, 0.5], ["F", "8g", 0.2561, 0.2561, 0.2561]], "relaxed_in": "r²SCAN", "starting_structure": "a calculated one from the Alexandria database"}, "ground_state": {"method": "r²SCAN", "program": "dft", "energy_above_hull_meV_per_atom": 13, "band_gap_eV": 7.78, "magnetic_order": "none"}, "notes_on_the_results": {"notes": ["With 2% less and more volume (steps of 0.02 in ln V), and the shape and atoms relaxed, the pressure changes by +1.78 and −1.63 GPa, which is a bulk modulus of 85.1 GPa.", "The r²SCAN gap changes by +109 meV when squeezed and by −108 meV when stretched, so dE/d ln V is −5.42 eV and dE/dP is 63.7 meV per GPa.", "The gap stays direct, so the least direct gap has nearly the same slope."]}, "run_times": {"this_property": ["r²SCAN relaxation in a fixed cell, 3 runs (12 atoms, 256 k-points): from 11 s (1 step) to 15 s (3 steps) on 4 vCPUs (AMD EPYC), summing to 40 s.", "r²SCAN single point with band energies, 3 runs (12 atoms, 54 k-points, bands at 18 k-points): 9 s each on 4 vCPUs (AMD EPYC), summing to 27 s.", "Together these used 4.5 vCPU-minutes."]}}